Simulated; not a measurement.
{"step": "AlCl3* → AlCl2* + Cl*", "covered_by": "(Cp)*, 7 in the cell, or 3.8 a nm²", "abbreviations": {"Cp": "cyclopentadienyl, C5H5"}, "face": "θ-CuAl₂(001)", "about": "Part of a network of reactions for the thermal atomic layer deposition of CuAl2 on itself. The slab was cut from the crystal at rev-vdW-DF2's lattice (a = 6.044, c = 4.870 Å), and is 7.1 Å thick, with its lowest 55% of atoms held and Al outermost. In rev-vdW-DF2 it had the lowest surface energy of 29 endings of 9 low-index faces that aren't polar, each in its smallest cell, at chemical potentials midway between those of the film's equilibria with its two neighbouring solids. In rev-vdW-DF2's tests of this slab with Cl, CO and an adatom, a finer k-mesh than the energies' moved an energy of adsorption by up to 0.07 eV (5.8%), a wider cell (where the site was the same) by 0.02 eV (1.8%), and more held layers by 0.10 eV (8.0%), where the percentages are of those energies' mean size. The film is taken to be this form of the crystal, though it may grow in another, or be amorphous.", "method": "Plane-wave PAW DFT in our DFT code. rev-vdW-DF2 made the structures and vibrations, from starts that learned potentials proposed, and r²SCAN+rVV10, optB88-vdW and RPBE are single points on those structures. optB88-vdW is close kin to rev-vdW-DF2, so their agreement shows little. RPBE has no dispersion, so it binds large fragments too weakly, to the slab and to each other. A star marks what is adsorbed. Energies are electronic, with no zero-point energy unless they say so. PET-MAD ran with D3 dispersion. The slab is Al80Cu30, with its lowest 60 atoms held, in a cell of 1.83 nm² by 27.5 Å, with a dipole correction. Its k-mesh is 2×2 shifted for structures and 3×3 for energies, which are extrapolated from a Gaussian smearing of 0.2 eV. Each energy had a search for lower electronic states. rev-vdW-DF2's also tested for a magnet, and the other methods have spin only where it found one. In a bond or a structure the slab's atoms are marked (s) and the layer's (l), and z is from the slab's highest atom under the layer alone. Atoms count as bonded within 1.22 times the sum of their covalent radii plus 0.1 Å, and hollows of different stacking aren't told apart. Wavenumbers are with the slab held still, so by the reduced mass the stretch of a bond to one of its atoms is too low, by up to about half where that atom is much the lighter. The layer is held still too, so the stretch of a heavy atom's bond to one of its light atoms can be several times too low. The layer's copies are spectators, and whatever the equation names is added to them. Every structure has that same count, which stay whole on the slab but are arranged anew, and its energy is taken against the layer alone, as its own search arranged it, which needn't be the lowest way. What is added can squeeze the spectators into the rest of a small cell, which can cost more than on a wide face at this coverage. Only a metal atom that is added, bare or in a complex, may bond to spectators, and not if one of its ligands is their like. Any other bond to one counts as another species, and so as another step. Whether such a layer would form, or last at a process's temperature, isn't tested here. Each reactant and product is at its lowest found, in a cell of its own with the whole layer. But AlCl3* was sought by landing the free molecule, so a lower form may lie behind a barrier. A path may pass through such a form, and the values still count from the given one.", "the_layer_alone_in_rev-vdW-DF2": {"copies_by_their_bonds": {"C to 1 Al (×3)": 3, "C to 1 Al (×2)": 2, "C to 1 Al": 2}, "it_rebuilds_the_face": "It moves atoms of the slab by up to about 0.9 Å."}, "search": "The learned potential PET-MAD began 18 scans and 40 guesses with the bonds half made, tried tops in 64 further arrangements of the spectators, and refined the lowest. DFT tried 2 of its lowest paths, and a lower one may exist. Moves between sites, of the spectators too, are taken to be faster than the step.", "known_errors": ["Against 15 barriers of small molecules on Ru, Rh, Ir and NiAl, derived from measurements (three are those of functionals that match molecular beams, one of them RPBE), the mean absolute error was 0.41 eV (46% of the mean size) in rev-vdW-DF2, 0.50 (55%) in r²SCAN+rVV10, 0.35 (39%) in optB88-vdW and 0.16 (18%) in RPBE. On average rev-vdW-DF2 put the 7 from the gas 0.56 eV (77%) too low, the 5 splittings on the surface 0.29 eV (31%) too low and the 3 recombinations 0.28 eV (22%) too high. In rev-vdW-DF2, 29 differences between them of over 0.2 eV (0.87 on average) were 58% off, and 86% had the right sign. So rev-vdW-DF2 missed our pass mark (0.2 eV and 25%, with differences under 50% off and 85% right in sign). RPBE met it. Trends between faces are barely tested. No measured case had a halogen, a precursor or a large ligand, or was on Mo or a silicide.", "In all 26 whole reactions that were checked against tabulated enthalpies (of metal halides, carbonyls and RuO₄), all four methods put the way from the gaseous precursor to the film too far uphill, by a mean 1.6 to 1.9 eV a molecule (47% to 57% of the mean size). Their spread doesn't show this error, and how it's shared among the steps is unknown.", "That check is of clean faces. Among spectators only two values were checked, water's binding among O on Ru and CO's barrier to burning among O on Rh (with 0.44 of a layer, against the measured 0.5), and the mean absolute error was 0.18 eV (20% of the mean size) in rev-vdW-DF2, 0.33 (37%) in r²SCAN+rVV10, 0.18 (21%) in optB88-vdW and 0.27 (30%) in RPBE. These are too few for a pass.", "A lower arrangement may exist. A fragment that is no step's reactant has seldom had such a start.", "Of 161 random states and tops on covered faces, a search twice as long from another seed found one lower by over 0.1 eV for 29 (18%), by 1.12 eV at most, and only a higher one for 25. It found one for 1 of the 2 that had none.", "In 14 random cases with no spin in the narrower cells, VASP's r²SCAN+rVV10 gave the saddles' heights over their two ends within 0.008 eV of this program's on average (1.0% of their mean size), and 0.04 eV at worst."], "outcome": "On the lowest proposed path DFT couldn't converge this step's saddle, so the barrier is only an estimate, which may be too high or too low. The top is no stationary point: DFT relaxed it with its reacting coordinates held where PET-MAD's path was highest, and with springs on any other bond within the adsorbate that was about to part. ", "top_above_the_reactants_eV": {"clean": {"rev-vdW-DF2": 0.28, "r²SCAN+rVV10": 0.33, "optB88-vdW": 0.28, "RPBE": 0.26}}, "top_above_the_free_molecule_eV": {"clean": {"rev-vdW-DF2": -1.55, "r²SCAN+rVV10": -1.47, "optB88-vdW": -1.64, "RPBE": -0.87}}, "in_rev-vdW-DF2": {"apart": {"AlCl3*": "it lies clear of the slab; Al to a spectator's C"}, "at_the_top": {"bonds_to_the_slab_Å": {"Al1–Al(s)": [2.65], "Cl2–Al(s)": [2.41], "Cl4–Al(s)": [2.36]}, "own_bonds_Å": {"Al1–Cl2": 2.25, "Al1–Cl3": 2.14, "Al1–Cl4": 2.36}, "bader_charge_e": -0.86, "bader_charges_e": {"Al1": 1.66, "Cl2": -0.86, "Cl3": -0.79, "Cl4": -0.86}, "work_function_eV": {"the_layer_alone": 4.17, "with_it": 4.54}, "wavenumbers_cm-1": "63 75 86 115 124 152 162 186 234 259 363 487", "to_the_nearest_spectators_Å": ["Al1–C(l) 2.66", "Cl2–H(l) 2.78", "Al1–H(l) 2.80"]}}, "notes": ["AlCl3* is bound differently on the clean face (Al to 1 Al; Cl to 1 Al (×2)), so the two faces' values are of unlike states.", "Some of the clean face's values are from a cell of another width."], "doubts": ["The barrier to getting through the layer from the gas has no estimate here, and may be what limits this step."], "notes_on_the_results": {"doubts": ["AlCl3*, with the layer, moves an atom of the slab by about 0.87 Å, so it doesn't simply lie on the face as that was cut.", "The top, with the layer, moves an atom of the slab by about 0.92 Å, so it doesn't simply lie on the face as that was cut."]}, "run_times": ["a search for a fragment's layers with the learned potential PET-MAD (260 atoms): 10,960 s on 16 vCPUs (AMD EPYC).", "anneals by molecular dynamics, and relaxations with a learned potential, and not DFT (180 atoms): 95 s on one shared H100.", "relaxations with a learned potential, and not DFT (180 atoms): 2 s on one shared H100.", "rev-vdW-DF2 relaxation of a slab in our DFT code, 5 runs (180 atoms): 311 to 706 s each on 16 vCPUs (AMD EPYC, Intel Xeon).", "rev-vdW-DF2 single point on a slab in our DFT code, with a search for lower electronic states, 4 runs (180 to 184 atoms): 63 to 693 s each on 16 vCPUs (AMD EPYC, Intel Xeon).", "a search for a fragment's poses with the learned potential PET-MAD (114 atoms): 880 s on 16 vCPUs (Intel Xeon).", "a search for a step's saddles with the learned potential PET-MAD, 2 runs (114 to 184 atoms): 803 to 2,758 s each on 16 vCPUs (AMD EPYC, Intel Xeon).", "a search for a fragment's poses among spectators with the learned potential PET-MAD (184 atoms): 6,009 s on 16 vCPUs (Intel Xeon).", "rev-vdW-DF2 search for a saddle and its ends in our DFT code, with the learned potential PET-MAD choosing the steps (184 atoms): 4,235 s on 16 vCPUs (Intel Xeon).", "r²SCAN+rVV10 single point on a slab in our DFT code, with a search for lower electronic states, 2 runs (180 to 184 atoms): 354 to 768 s each on 16 vCPUs (AMD EPYC, Intel Xeon).", "optB88-vdW single point on a slab in our DFT code, with a search for lower electronic states, 2 runs (180 to 184 atoms): 135 to 144 s each on 16 vCPUs (AMD EPYC).", "RPBE single point on a slab in our DFT code, with a search for lower electronic states, 2 runs (180 to 184 atoms): 119 to 444 s each on 16 vCPUs (AMD EPYC, Intel Xeon).", "rev-vdW-DF2 force constants of an adsorbate by finite differences in our DFT code (184 atoms): 1,312 s on 16 vCPUs (Intel Xeon)."]}